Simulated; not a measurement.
{"formula": "Ag2ZnSn", "space_group": "P4/mmm", "property": "plasma frequency and Fermi velocity", "method": {"name": "r²SCAN", "program": "The DFT code and BoltzTraP2 26.3.1", "known_error": "In our tests on 28 metals, its plasma frequencies missed the measured ones by 13% in the median and were mostly too high, most of all in the magnets Fe and FeSn, at 1.7 and 2.6 times the measured."}, "notes": ["BoltzTraP2 interpolated the bands from 624 irreducible k-points. The sums over the Fermi surface are at 300 K, without spin–orbit coupling. The plasma frequency is Drude's, unscreened. All electrons are taken to have one mean free path λ, which isn't calculated. Correlations that make electrons heavier are left out.", "The remaining notes are on the crystal's structure and ground state.", "r²SCAN puts grey tin, the reference for Sn, about 0.1 eV per atom too far below white tin, the metal (against the real difference in Mehl et al., arXiv:2010.07168). So a metal's formation energy can be about 0.1 eV too high for each Sn atom, as our fit to measured intermetallics also finds, with a wide scatter. That changes its energy above the hull only where elemental Sn is a competing phase."], "caution": "The crystal's structure or ground state is in some doubt; see the notes after the results.", "structure": {"cell": {"a": 2.985, "c": 8.478}, "sites": [["Ag", "2g", 0, 0, 0.2085], ["Zn", "1c", 0.5, 0.5, 0], ["Sn", "1d", 0.5, 0.5, 0.5]], "relaxed_in": "r²SCAN", "starting_structure": "a calculated one from the Alexandria database"}, "values": {"plasma_frequency_eV": 8.28, "rms_fermi_velocity_1e5_m_per_s": 12.8, "resistivity_times_mean_free_path_1e-16_ohm_m2": 9.59, "lowest_plasma_frequency_eV": 7.97, "highest_plasma_frequency_eV": 8.43, "resistivity_times_mean_free_path_along_best_axis_1e-16_ohm_m2": 9.37, "resistivity_times_mean_free_path_along_worst_axis_1e-16_ohm_m2": 10.0}, "ground_state": {"method": "r²SCAN", "program": "dft", "energy_above_hull_meV_per_atom": 122, "magnetic_order": "none"}, "notes_on_the_results": {"notes": ["The plasma frequency is 8.43 eV in the ab plane and 7.97 along c, with a root mean square of 8.28. On their own k-mesh, these sums have 0.30 states per eV and atom at the Fermi level.", "The resistivity times λ is 9.37 × 10⁻¹⁶ Ω m² in the ab plane and 10.0 along c, with a harmonic mean of 9.59.", "The remaining notes are on the crystal's structure and ground state.", "The crystal's relaxation moved far from the starting structure."]}, "run_times": {"this_property": ["r²SCAN single point with band energies, 5 runs (4 atoms, 588 k-points): from 7 s (bands at 105 k-points) to 16 s (bands at 266 k-points) on 4 vCPUs, summing to 57 s.", "BoltzTraP2, band interpolation and Boltzmann transport, 3 runs (4 atoms, 3 bands): from 11 s (105 irreducible k-points) to 14 s (266 irreducible k-points) on 4 vCPUs (AMD EPYC), summing to 37 s.", "Together these used 6.3 vCPU-minutes."]}}